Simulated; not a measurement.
{"formula": "Nb2P4O15", "space_group": "P2_1", "property": "band gap", "method": {"name": "HSE06, without phonons or spin–orbit coupling, but for the values that name the coupling", "program": "dft"}, "structure": {"cell": {"a": 8.435, "b": 6.649, "c": 10.951, "beta": 105.79}, "sites": [["Nb", "2a", 0.1961, 0, 0.4017], ["Nb", "2a", 0.2158, 0.9766, 0.8975], ["P", "2a", 0.1732, 0.6731, 0.1432], ["P", "2a", 0.1901, 0.2971, 0.6577], ["P", "2a", 0.413, 0.6149, 0.6113], ["P", "2a", 0.4163, 0.3512, 0.1456], ["O", "2a", 0.0153, 0.5566, 0.094], ["O", "2a", 0.0355, 0.4152, 0.5983], ["O", "2a", 0.1606, 0.2149, 0.3159], ["O", "2a", 0.1707, 0.809, 0.7769], ["O", "2a", 0.1735, 0.809, 0.2534], ["O", "2a", 0.1993, 0.2271, 0.7909], ["O", "2a", 0.2193, 0.1273, 0.5739], ["O", "2a", 0.2218, 0.7826, 0.0376], ["O", "2a", 0.2815, 0.7108, 0.5113], ["O", "2a", 0.3089, 0.1986, 0.0661], ["O", "2a", 0.319, 0.5193, 0.1975], ["O", "2a", 0.3451, 0.4425, 0.6823], ["O", "2a", 0.4463, 0.0215, 0.4294], ["O", "2a", 0.464, 0.957, 0.9143], ["O", "2a", 0.4818, 0.7692, 0.7213]], "relaxed_in": "r²SCAN", "starting_structure": "a calculated one from the Materials Project"}, "values": {"band_gap_eV": 5.34, "gap_type": "direct", "valence_top_at": "Γ", "conduction_bottom_at": "Γ", "least_direct_gap_eV": 5.34, "band_gap_with_spin_orbit_eV": 5.33}, "ground_state": {"method": "r²SCAN", "program": "dft", "energy_above_hull_meV_per_atom": 15, "band_gap_eV": 4.12, "magnetic_order": "none"}, "notes_on_the_results": {"notes": ["The gap with spin–orbit coupling is HSE06's, less the 0.01 eV that the coupling takes from the gap in r²SCAN on this structure.", "The remaining notes are on the crystal's structure and ground state.", "The crystal's relaxation began in space group P1 with 42 atoms in the primitive cell, and ended within 0.03 Å of the higher symmetry of space group P2_1."], "on_the_method": {"known_error": "In our tests on 35 oxides of early transition metals to which it gave over 4 eV, HSE06's gap was always wider than the measured one, mostly an edge of absorption, by 1.0 eV on average."}}, "run_times": {"this_property": ["HSE06 single point with band energies (42 atoms, 12 k-points, bands at 1 k-point): 52 s on 16 vCPUs (AMD EPYC).", "r²SCAN+SOC single point with band energies (42 atoms, 18 k-points, with a search for the band edges over many further k-points): 2.5 min on 16 vCPUs (AMD EPYC).", "Together these used 55 vCPU-minutes.", "Of these, the runs added for a study of the band edges with spin–orbit coupling (methods run: r²SCAN+SOC) used 41 vCPU-minutes.", "A calculation may also rest on runs that weren't added for it."]}}